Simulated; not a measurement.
{"formula": "K3Tl2US6", "space_group": "P-1", "property": "electric field gradients and quadrupole couplings", "method": {"name": "r²SCAN+rVV10", "program": "dft", "known_error": "In our tests on 74 crystals, none a known magnet or with a U, 83 quadrupole couplings lay typically 10% from the measured ones, but small ones can be far off, and in four salts with nearly degenerate d orbitals Fe's Mössbauer splittings were mostly 1.6 to 3 times too large."}, "notes": ["The gradients are for atoms at rest. Vzz is the tensor's principal value of largest size. A coupling is the size of eQVzz/h, for the isotope's tabulated quadrupole moment Q (Stone, IAEA, INDC(NDS)-0833, 2021). A site's number counts its element's sites in the structure's order.", "Spin–orbit coupling is left out, which can move the gradients at and beside Tl and U. In our tests it moved some heavy elements' by next to nothing, and Bi's in Bi₂Se₃ by over half.", "We haven't compared a gradient at Tl1 and Tl2 with measurement, so the known error doesn't cover it.", "The gradients are those of the magnetic state, whose order, uneven filling of the orbitals or slight distortion can give a site a gradient or an asymmetry that the structure's symmetry forbids. Where it makes a site's atoms differ, the largest is given. An NQR line leaves out the hyperfine field of that order, which would split it.", "The remaining notes are on the crystal's structure and ground state.", "A partly filled 5f shell has several states in r²SCAN, and a calculation can end in one that is up to 0.1 eV per atom above the lowest, with another gap and another ranking of the magnetic orders. An order of the 5f electrons can distort a crystal far more here than it really does: in our tests it strained a cubic one by 3.5%.", "The ground state's moments on uranium are the spins alone, without the orbital moments that spin–orbit coupling brings. The real moments on uranium, and their order, may be quite different, or they may vanish.", "r²SCAN puts the filled 5f levels of uranium too high and the empty ones too low, so the real gap may be much wider than r²SCAN's.", "r²SCAN+rVV10 can choose the wrong magnetic order, or give one to a crystal that really has none."], "caution": "Some of these results are doubtful; see the notes after them.", "values": {"sites": {"K1": {"Vzz_1e21_V_per_m2": -3.19, "asymmetry": 0.6, "Vzz_axis": "at 23° to its shortest bond (to S)", "isotope": "39K", "quadrupole_coupling_size_MHz": 4.65, "highest_NQR_line_MHz": 2.46}, "K2": {"Vzz_1e21_V_per_m2": -2.37, "asymmetry": 0.16, "Vzz_axis": "at 27° to its shortest bond (to S)", "isotope": "39K", "quadrupole_coupling_size_MHz": 3.45, "highest_NQR_line_MHz": 1.74}, "K3": {"Vzz_1e21_V_per_m2": -1.72, "asymmetry": 0.52, "Vzz_axis": "at 34° to its shortest bond (to S)", "isotope": "39K", "quadrupole_coupling_size_MHz": 2.51, "highest_NQR_line_MHz": 1.31}, "K4": {"Vzz_1e21_V_per_m2": -1.37, "asymmetry": 0.46, "Vzz_axis": "at 35° to its shortest bond (to S)", "isotope": "39K", "quadrupole_coupling_size_MHz": 2.0, "highest_NQR_line_MHz": 1.03}, "Tl1": {"Vzz_1e21_V_per_m2": 3.84, "asymmetry": 0.54}, "Tl2": {"Vzz_1e21_V_per_m2": -9.92, "asymmetry": 0.45}, "U": {"Vzz_1e21_V_per_m2": null}, "S1": {"Vzz_1e21_V_per_m2": 4.78, "asymmetry": 0.4, "isotope": "33S", "quadrupole_coupling_size_MHz": 8.02, "highest_NQR_line_MHz": 4.12}, "S2": {"Vzz_1e21_V_per_m2": 4.46, "asymmetry": 0.99, "isotope": "33S", "quadrupole_coupling_size_MHz": 7.48, "highest_NQR_line_MHz": 4.31}, "S3": {"Vzz_1e21_V_per_m2": -2.4, "asymmetry": 0.6, "isotope": "33S", "quadrupole_coupling_size_MHz": 4.03, "highest_NQR_line_MHz": 2.13}, "S4": {"Vzz_1e21_V_per_m2": -2.12, "asymmetry": 0.51, "isotope": "33S", "quadrupole_coupling_size_MHz": 3.55, "highest_NQR_line_MHz": 1.85}, "S5": {"Vzz_1e21_V_per_m2": -4.18, "asymmetry": 0.41, "isotope": "33S", "quadrupole_coupling_size_MHz": 7.01, "highest_NQR_line_MHz": 3.6}, "S6": {"Vzz_1e21_V_per_m2": 6.51, "asymmetry": 0.27, "isotope": "33S", "quadrupole_coupling_size_MHz": 10.9, "highest_NQR_line_MHz": 5.52}}}, "structure": {"cell": {"a": 7.243, "b": 7.46, "c": 12.74, "alpha": 73.49, "beta": 89.88, "gamma": 81.18}, "sites": [["K", "1a", 0, 0, 0], ["K", "1f", 0.5, 0, 0.5], ["K", "2i", 0.0119, 0.9926, 0.6546], ["K", "2i", 0.4706, 0.9873, 0.8355], ["Tl", "2i", 0.2438, 0.4969, 0.9219], ["Tl", "2i", 0.2519, 0.4928, 0.5858], ["U", "2i", 0.255, 0.5106, 0.2583], ["S", "2i", 0.0773, 0.2853, 0.7739], ["S", "2i", 0.1341, 0.3014, 0.4432], ["S", "2i", 0.1572, 0.2896, 0.1588], ["S", "2i", 0.3601, 0.7192, 0.0804], ["S", "2i", 0.3719, 0.7166, 0.3729], ["S", "2i", 0.411, 0.6964, 0.7036]], "relaxed_in": "r²SCAN+rVV10", "starting_structure": "a calculated one from the Alexandria database"}, "ground_state": {"method": "r²SCAN+rVV10", "program": "dft", "energy_above_hull_meV_per_atom": 50, "magnetic_order": "antiferromagnetic", "kind_of_order_is_decided_in_this_method": false}, "notes_on_the_results": {"notes": ["In 10²¹ V/m², Vzz comes out as +7.78 (asymmetry 0.45) at U. That isn't given as a value, since the f shell may be partly filled, and this calculation can't be relied on for which of its orbitals are filled.", "Where the asymmetry is near 1, Vzz's sign and axis say little.", "The remaining notes are on the crystal's structure and ground state.", "The crystal's relaxation began in space group C2/m with 12 atoms in the primitive cell, and didn't keep that symmetry.", "Against the structure on which the magnetic orders were first compared, the lowest one's relaxation shifts atoms by up to 0.26 Å.", "The ground state's band edges weren't searched for again with spin–orbit coupling, so its gap with that may be too wide."]}, "run_times": {"this_property": ["r²SCAN+rVV10 single point with electric field gradients (48 atoms, 96 k-points, spin-polarised): 15 min on 16 vCPUs (Intel Xeon)."]}}